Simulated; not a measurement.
{"material": "amorphous SiO₂/largely crystalline HfO₂ with an oxide layer of 50% B and 50% Sc", "family": "dipole layers between amorphous silica and largely crystalline hafnia", "design": {"dopant": "B", "codopant": "Sc", "share": 50}, "added_cations_1e14_per_cm2": {"B": 3.63, "Sc": 3.63}, "method": "Learned potentials made this structure. NEP89 quenched the two films, and PET-MAD relaxed them, and then, with every mass set to 25 u, melted the middle of the stack at 5000 K, held it at 3200 K for 4.5 ps, cooled it to 1400 K in 9 ps and then to 100 K, and relaxed it. r²SCAN at 500 eV (PAW, Γ point, dipole correction) then relaxed it for up to 12 steps, towards 0.12 eV/Å. Atoms tagged 0 stayed where the potentials put them, and those tagged 2 moved as one body. The undoped stacks' and crystalline oxides' values were calculated beforehand in the DFT code, with the same PAW files. A threshold shift is the vacuum step of a blank, which is the same stack with a layer of HfO₂, less this stack's.", "check_against_measurements": "This method missed its check: for six elements, differences between mean shifts were 0.32 V off, where 0.25 was allowed and predicting no change gives 0.44. That supports a large change's direction, and not its size. The other quantities are unchecked. No measured shift was compared for B. Measured with Sc alone, in other stacks: −0.05 V for a whole film of its oxide, with fixed charge taken out (Adachi et al., ECS Transactions 11(4), 157, 2007).", "limits": "There is no silicon channel, gate metal or fixed charge, and the layer was put at the interface by hand. The potentials have no explicit long-range electrostatics. PET-MAD's energies favour large dipoles more than r²SCAN's do, so it probably exaggerates differences between layers. The slab's free faces can set its gap. The melt's height is fixed by an assumed volume for each oxide, which the added thickness mostly repeats.", "note": "This is one small glass. Its step scatters from glass to glass by 0.6 to 1.2 V, depending on the layer, so only the mean of many is a prediction. A state's shares are as the DFT code divides it among the atoms, and another division would give other shares.", "zero_of_the_shifts": "The blank only adds HfO₂ to HfO₂, which should shift nothing, yet its vacuum step lies 0.26 ± 0.05 V from that of the stack with no layer, for an unknown cause. So the zero of these shifts is unsure by about that much, and those from the blank were mostly more negative than the measured ones. This layer's mean shift is negative from the blank and positive from the stack with no layer, so the calculation doesn't show which way it moves a threshold.", "threshold_shift_of_all_cells_V": {"mean": -0.208, "standard_error": 0.075, "cells": 126, "mean_from_the_stack_with_no_layer": 0.061}, "r2SCAN": {"vacuum_step_hafnia_less_silica_eV": -0.972, "slab_gap_eV": 4.097, "highest_filled_state_shares": {"O": 0.93, "Si": 0.0, "Hf": 0.03, "B": 0.0, "Sc": 0.03}, "lowest_empty_state_shares": {"O": 0.22, "Si": 0.02, "Hf": 0.06, "B": 0.0, "Sc": 0.69}, "threshold_shift_V": -0.573, "largest_force_left_eV_per_angstrom": 0.066, "dopants": {"B": {"effective_coordination_number": 2.97, "oxygen_bond_angstrom": 1.374, "share_of_its_oxygens_on_Si": 0.27, "share_of_its_oxygens_on_Hf": 0.64}, "Sc": {"effective_coordination_number": 4.35, "oxygen_bond_angstrom": 2.038, "share_of_its_oxygens_on_Si": 0.5, "share_of_its_oxygens_on_Hf": 0.72}}, "Si_O_Si_bridges": 40, "oxygens_on_one_Si": 16, "O_O_bonds": 0}, "structure_from_the_learned_potentials": {"cell_angstrom": [10.5, 10.5, 29.0], "elements": "O Si Si Si O O O Si O O O O O O O Si O O Si Si O O Si O O Si O O Si O Si O Si O Si O O O Si O O O O O Si Si O O O Si O O O O Si O O Si O O O O O Si O Si O Si Si Si O O O O O Hf O Hf O O Hf Hf Hf Hf Hf O O O Hf O O O O Hf O Hf O O O O O O O O O O O O O Hf O Hf Hf O Hf Hf O O O O Hf Hf O O O Hf O O Hf O Hf Hf Hf O O O Hf O O O O Hf O O O O O B B O O O B Sc Sc O O B O O O O Sc Sc", "tags": "11101010011010101100010010001110100001111110111101101010100001010011101011112111111121212122222122121222122212212221111121112221112222112212212111111111111111111111", "positions_angstrom": [[9.592, 5.789, 13.83], [6.32, 10.171, 10.152], [9.95, 9.887, 13.052], [6.634, 8.382, 7.634], [3.338, 1.472, 11.274], [3.826, 2.789, 8.949], [7.516, 0.676, 10.384], [9.465, 2.589, 8.401], [0.504, 2.255, 7.938], [7.954, 2.534, 12.214], [1.453, 8.548, 10.016], [0.215, 10.23, 7.895], [5.876, 9.457, 11.522], [9.564, 5.928, 6.214], [5.064, 0.554, 9.641], [0.152, 10.073, 6.26], [1.834, 3.593, 10.661], [5.554, 2.683, 11.206], [8.408, 1.641, 5.965], [4.251, 2.934, 7.409], [5.741, 6.997, 7.636], [3.606, 8.345, 12.22], [5.97, 5.375, 7.556], [7.142, 5.053, 6.493], [6.695, 4.879, 11.613], [5.689, 0.572, 6.227], [8.088, 7.968, 7.09], [10.138, 7.206, 8.525], [1.841, 2.13, 11.271], [2.414, 5.646, 12.211], [6.569, 3.382, 12.314], [8.391, 1.663, 7.6], [5.703, 5.393, 10.409], [6.766, 9.087, 9.076], [2.854, 0.858, 6.272], [1.548, 0.157, 5.6], [4.211, 0.313, 5.557], [8.784, 8.815, 13.241], [0.576, 7.188, 9.849], [5.957, 7.546, 13.276], [5.607, 7.0, 10.752], [2.511, 10.477, 13.677], [4.136, 4.959, 10.386], [4.683, 4.481, 7.11], [10.001, 7.852, 16.352], [5.18, 8.062, 11.941], [6.461, 6.487, 15.263], [9.376, 2.382, 10.003], [3.076, 2.492, 6.347], [8.631, 1.509, 11.156], [1.701, 5.986, 9.714], [6.43, 4.784, 8.992], [10.02, 6.9, 11.037], [9.149, 4.119, 8.005], [9.871, 5.042, 15.243], [2.651, 0.53, 7.883], [10.439, 0.401, 14.252], [9.586, 7.378, 6.991], [9.504, 0.503, 5.566], [8.792, 3.213, 5.566], [6.974, 1.133, 5.376], [1.263, 0.97, 10.17], [6.045, 9.573, 6.721], [4.499, 1.952, 10.217], [5.433, 1.809, 7.263], [8.686, 4.574, 6.511], [0.792, 8.987, 12.639], [1.429, 1.102, 14.13], [2.537, 5.069, 10.73], [1.196, 0.878, 8.516], [9.607, 0.435, 11.838], [10.424, 8.464, 6.094], [9.827, 5.476, 18.816], [2.729, 0.013, 18.452], [3.115, 4.242, 14.025], [8.497, 1.242, 18.386], [10.141, 1.219, 21.809], [2.211, 8.458, 14.294], [8.292, 10.454, 19.917], [4.512, 4.913, 16.387], [6.418, 3.64, 19.348], [2.96, 3.876, 19.431], [9.94, 9.1, 19.566], [6.711, 9.005, 19.49], [6.641, 4.998, 23.197], [10.291, 6.252, 16.301], [4.892, 8.95, 23.562], [5.046, 10.186, 19.42], [4.892, 7.582, 22.091], [4.711, 5.011, 19.375], [3.137, 3.747, 21.611], [6.641, 6.466, 21.803], [10.144, 3.747, 21.614], [10.14, 4.996, 23.2], [3.139, 1.218, 21.806], [6.521, 4.574, 15.636], [4.888, 3.7, 23.562], [1.394, 8.946, 23.563], [8.438, 8.204, 16.188], [10.14, 6.466, 21.807], [1.262, 2.054, 12.757], [1.393, 3.7, 23.574], [1.39, 0.889, 23.624], [8.391, 0.893, 23.623], [7.49, 9.873, 17.613], [8.387, 6.144, 23.621], [6.648, 3.745, 21.614], [4.892, 0.891, 23.616], [2.1, 4.802, 17.635], [4.891, 2.332, 22.09], [6.648, 8.995, 21.608], [4.583, 1.107, 18.1], [1.39, 7.581, 22.089], [1.39, 6.143, 23.621], [8.392, 7.583, 22.089], [1.032, 6.313, 18.478], [6.182, 3.6, 13.861], [8.29, 2.759, 19.875], [3.773, 8.754, 15.455], [1.581, 5.182, 20.042], [10.141, 10.243, 23.194], [3.295, 8.84, 19.437], [10.287, 0.112, 18.314], [8.473, 4.325, 15.652], [3.143, 6.467, 21.807], [6.643, 10.246, 23.193], [10.143, 8.996, 21.607], [4.919, 0.115, 16.426], [4.972, 6.265, 17.853], [6.47, 7.815, 17.699], [1.39, 2.334, 22.098], [8.393, 2.336, 22.096], [3.14, 10.243, 23.193], [8.396, 3.701, 23.573], [1.356, 8.045, 19.938], [8.388, 7.86, 19.949], [3.14, 4.995, 23.198], [6.644, 1.217, 21.804], [6.112, 8.846, 15.344], [4.893, 6.143, 23.624], [8.394, 8.95, 23.564], [2.54, 3.805, 15.891], [3.14, 8.995, 21.606], [6.68, 4.841, 17.766], [0.598, 8.564, 15.426], [1.864, 1.804, 15.538], [2.439, 6.492, 14.363], [4.883, 9.46, 15.734], [2.666, 5.425, 13.544], [4.758, 2.504, 19.878], [10.443, 8.061, 17.898], [5.029, 7.732, 19.946], [7.365, 8.656, 16.94], [8.864, 6.969, 12.539], [2.226, 9.609, 11.39], [6.54, 2.049, 18.02], [10.0, 2.524, 17.898], [6.149, 7.635, 14.632], [3.177, 2.561, 17.665], [1.447, 2.461, 19.82], [3.217, 7.338, 18.08], [0.671, 4.12, 15.324], [10.201, 3.781, 19.531], [1.261, 1.43, 17.918]]}, "structure_after_r2SCAN": {"cell_angstrom": [10.5, 10.5, 29.0], "elements": "O Si Si Si O O O Si O O O O O O O Si O O Si Si O O Si O O Si O O Si O Si O Si O Si O O O Si O O O O O Si Si O O O Si O O O O Si O O Si O O O O O Si O Si O Si Si Si O O O O O Hf O Hf O O Hf Hf Hf Hf Hf O O O Hf O O O O Hf O Hf O O O O O O O O O O O O O Hf O Hf Hf O Hf Hf O O O O Hf Hf O O O Hf O O Hf O Hf Hf Hf O O O Hf O O O O Hf O O O O O B B O O O B Sc Sc O O B O O O O Sc Sc", "tags": "11101010011010101100010010001110100001111110111101101010100001010011101011112111111121212122222122121222122212212221111121112221112222112212212111111111111111111111", "positions_angstrom": [[9.51, 5.529, 13.608], [6.27, 10.152, 10.146], [9.902, 9.673, 12.893], [6.634, 8.382, 7.634], [3.335, 1.549, 11.297], [3.826, 2.789, 8.949], [7.424, 0.71, 10.339], [9.465, 2.589, 8.401], [0.504, 2.255, 7.938], [7.999, 2.48, 12.176], [1.491, 8.506, 9.935], [0.215, 10.23, 7.895], [5.868, 9.392, 11.507], [9.564, 5.928, 6.214], [4.961, 0.475, 9.653], [0.152, 10.073, 6.26], [1.771, 3.573, 10.618], [5.611, 2.636, 11.102], [8.408, 1.641, 5.965], [4.251, 2.934, 7.409], [5.741, 6.997, 7.636], [3.592, 8.243, 12.12], [5.97, 5.375, 7.556], [7.142, 5.053, 6.493], [6.699, 4.829, 11.602], [5.689, 0.572, 6.227], [8.088, 7.968, 7.09], [10.138, 7.206, 8.525], [1.812, 2.121, 11.251], [2.331, 5.627, 12.15], [6.592, 3.293, 12.247], [8.391, 1.663, 7.6], [5.69, 5.338, 10.398], [6.766, 9.087, 9.076], [2.854, 0.858, 6.272], [1.548, 0.157, 5.6], [4.211, 0.313, 5.557], [8.748, 8.588, 13.066], [0.619, 7.143, 9.806], [5.94, 7.324, 13.105], [5.597, 6.955, 10.622], [2.43, 10.352, 13.443], [4.129, 4.89, 10.426], [4.683, 4.481, 7.11], [9.979, 7.568, 16.093], [5.166, 7.972, 11.842], [6.413, 6.22, 15.073], [9.394, 2.318, 9.989], [3.076, 2.492, 6.347], [8.621, 1.429, 11.11], [1.75, 5.953, 9.62], [6.43, 4.784, 8.992], [10.079, 6.784, 10.982], [9.149, 4.119, 8.005], [9.856, 4.769, 14.998], [2.651, 0.53, 7.883], [10.362, 0.193, 14.107], [9.586, 7.378, 6.991], [9.504, 0.503, 5.566], [8.792, 3.213, 5.566], [6.974, 1.133, 5.376], [1.288, 0.933, 10.157], [6.045, 9.573, 6.721], [4.482, 1.927, 10.2], [5.433, 1.809, 7.263], [8.686, 4.574, 6.511], [0.769, 8.83, 12.478], [1.33, 0.922, 13.977], [2.514, 5.029, 10.681], [1.196, 0.878, 8.516], [9.538, 0.259, 11.709], [10.424, 8.464, 6.094], [9.778, 5.159, 18.542], [2.72, -0.311, 18.161], [3.124, 4.071, 13.809], [8.482, 0.923, 18.121], [10.108, 0.833, 21.536], [2.189, 8.248, 14.079], [8.255, 10.127, 19.665], [4.495, 4.626, 16.247], [6.394, 3.304, 19.124], [2.919, 3.542, 19.186], [9.906, 8.776, 19.315], [6.702, 8.69, 19.236], [6.608, 4.612, 22.924], [10.314, 5.981, 16.037], [4.86, 8.564, 23.289], [5.015, 9.831, 19.139], [4.86, 7.196, 21.818], [4.671, 4.651, 19.186], [3.104, 3.362, 21.339], [6.608, 6.08, 21.53], [10.112, 3.361, 21.342], [10.108, 4.611, 22.927], [3.106, 0.832, 21.533], [6.512, 4.328, 15.526], [4.855, 3.315, 23.289], [1.361, 8.561, 23.29], [8.41, 7.879, 15.927], [10.107, 6.08, 21.534], [1.148, 1.97, 12.69], [1.36, 3.314, 23.301], [1.357, 0.503, 23.351], [8.358, 0.507, 23.35], [7.509, 9.572, 17.354], [8.354, 5.759, 23.348], [6.615, 3.36, 21.341], [4.859, 0.505, 23.343], [2.029, 4.474, 17.397], [4.859, 1.946, 21.818], [6.616, 8.609, 21.335], [4.564, 0.806, 17.868], [1.357, 7.196, 21.816], [1.357, 5.757, 23.348], [8.359, 7.198, 21.816], [0.978, 5.999, 18.217], [6.122, 3.387, 13.769], [8.275, 2.407, 19.617], [3.725, 8.661, 15.207], [1.524, 4.849, 19.78], [10.108, 9.858, 22.922], [3.254, 8.519, 19.159], [10.287, -0.183, 18.115], [8.467, 4.078, 15.468], [3.11, 6.081, 21.534], [6.61, 9.861, 22.92], [10.11, 8.61, 21.334], [4.971, -0.038, 16.132], [4.966, 5.986, 17.739], [6.46, 7.531, 17.458], [1.357, 1.948, 21.825], [8.36, 1.95, 21.823], [3.107, 9.857, 22.92], [8.363, 3.315, 23.3], [1.324, 7.706, 19.67], [8.358, 7.521, 19.678], [3.107, 4.61, 22.925], [6.612, 0.832, 21.531], [6.072, 8.592, 15.148], [4.86, 5.758, 23.351], [8.362, 8.564, 23.292], [2.541, 3.559, 15.673], [3.107, 8.609, 21.334], [6.682, 4.607, 17.631], [0.554, 8.329, 15.183], [1.791, 1.558, 15.399], [2.476, 6.301, 14.346], [4.881, 9.291, 15.483], [2.66, 5.29, 13.449], [4.738, 2.138, 19.628], [10.405, 7.77, 17.641], [5.004, 7.36, 19.647], [7.365, 8.352, 16.701], [8.777, 6.738, 12.357], [2.234, 9.586, 11.313], [6.52, 1.773, 17.753], [9.97, 2.206, 17.616], [6.116, 7.378, 14.459], [3.189, 2.272, 17.431], [1.418, 2.116, 19.547], [3.183, 7.024, 17.813], [0.676, 3.87, 15.021], [10.177, 3.459, 19.258], [1.242, 1.119, 17.637]]}, "run_times": ["melt and quench of 2 cells with the learned potential PET-MAD, 64 runs (164 atoms): 2,344 to 6,112 s each on 4 vCPUs (AMD EPYC, Intel Xeon).", "r²SCAN relaxation, 128 runs (164 atoms): 100 to 1,274 s each on 16 vCPUs (AMD EPYC, Intel Xeon).", "HSE06 single point, 4 runs (164 atoms): 484 to 896 s each on 16 vCPUs (AMD EPYC, Intel Xeon)."]}